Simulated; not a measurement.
{"step": "HCOOH* → CHOH* + O*", "covered_by": "O*, 7 in the cell, or 6.2 a nm²", "face": "Mo(110)", "about": "Part of a network of reactions for the thermal atomic layer deposition of Mo on itself. The slab was cut from the crystal at rev-vdW-DF2's lattice (a = 3.149 Å), and is 6.7 Å thick, with its lowest 50% of atoms held. In rev-vdW-DF2's tests of this slab with Cl, CO and an adatom, a finer k-mesh than the energies' moved an energy of adsorption by up to 0.03 eV (1.5%), a wider cell (where the site was the same) by 0.02 eV (0.8%), and more held layers by 0.02 eV (0.9%), where the percentages are of those energies' mean size. ", "method": "Plane-wave PAW DFT in our DFT code. rev-vdW-DF2 made the structures and vibrations, from starts that learned potentials proposed, and r²SCAN+rVV10, optB88-vdW and RPBE are single points on those structures. optB88-vdW is close kin to rev-vdW-DF2, so their agreement shows little. RPBE has no dispersion, so it binds large fragments too weakly, to the slab and to each other. A star marks what is adsorbed. Energies are electronic, with no zero-point energy unless they say so. PET-MAD ran with D3 dispersion. The slab is Mo64, with its lowest 32 atoms held, in a cell of 1.12 nm² by 22.5 Å, with a dipole correction. Its k-mesh is 2×2 shifted for structures and 3×3 for energies, which are extrapolated from a Gaussian smearing of 0.2 eV. Each energy had a search for lower electronic states. rev-vdW-DF2's also tested for a magnet, and the other methods have spin only where it found one. In a bond or a structure the slab's atoms are marked (s) and the layer's (l), and z is from the slab's highest atom under the layer alone. Atoms count as bonded within 1.22 times the sum of their covalent radii plus 0.1 Å, and hollows of different stacking aren't told apart. Wavenumbers are with the slab held still, so by the reduced mass the stretch of a bond to one of its atoms is too low, by up to about half where that atom is much the lighter. The layer is held still too, so the stretch of a heavy atom's bond to one of its light atoms can be several times too low. The layer's copies are spectators, and whatever the equation names is added to them. Every structure has that same count, which stay whole on the slab but are arranged anew, and its energy is taken against the layer alone, as its own search arranged it, which needn't be the lowest way. What is added can squeeze the spectators into the rest of a small cell, which can cost more than on a wide face at this coverage. Only a metal atom that is added, bare or in a complex, may bond to spectators, and not if one of its ligands is their like. Any other bond to one counts as another species, and so as another step. Whether such a layer would form, or last at a process's temperature, isn't tested here. Each reactant and product is at its lowest found, in a cell of its own with the whole layer.", "the_layer_alone_in_rev-vdW-DF2": {"copies_by_their_bonds": {"O to 3 Mo": 7}}, "search": "The learned potential PET-MAD began 18 scans and 40 guesses with the bonds half made, tried tops in 64 further arrangements of the spectators, and refined the lowest. DFT tried 3 of its lowest paths, and a lower one may exist. Moves between sites, of the spectators too, are taken to be faster than the step.", "known_errors": ["Against 15 barriers of small molecules on Ru, Rh, Ir and NiAl, derived from measurements (three are those of functionals that match molecular beams, one of them RPBE), the mean absolute error was 0.41 eV (46% of the mean size) in rev-vdW-DF2, 0.50 (55%) in r²SCAN+rVV10, 0.35 (39%) in optB88-vdW and 0.16 (18%) in RPBE. On average rev-vdW-DF2 put the 7 from the gas 0.56 eV (77%) too low, the 5 splittings on the surface 0.29 eV (31%) too low and the 3 recombinations 0.28 eV (22%) too high. In rev-vdW-DF2, 29 differences between them of over 0.2 eV (0.87 on average) were 58% off, and 86% had the right sign. So rev-vdW-DF2 missed our pass mark (0.2 eV and 25%, with differences under 50% off and 85% right in sign). RPBE met it. Trends between faces are barely tested. No measured case had a halogen, a precursor or a large ligand, or was on Mo or a silicide.", "That check is of clean faces. Among spectators only two values were checked, water's binding among O on Ru and CO's barrier to burning among O on Rh (with 0.44 of a layer, against the measured 0.5), and the mean absolute error was 0.18 eV (20% of the mean size) in rev-vdW-DF2, 0.33 (37%) in r²SCAN+rVV10, 0.18 (21%) in optB88-vdW and 0.27 (30%) in RPBE. These are too few for a pass.", "A lower arrangement may exist. A fragment that is no step's reactant has seldom had such a start.", "Of 161 random states and tops on covered faces, a search twice as long from another seed found one lower by over 0.1 eV for 29 (18%), by 1.12 eV at most, and only a higher one for 25. It found one for 1 of the 2 that had none.", "In 14 random cases with no spin in the narrower cells, VASP's r²SCAN+rVV10 gave the saddles' heights over their two ends within 0.008 eV of this program's on average (1.0% of their mean size), and 0.04 eV at worst."], "outcome": "The top is a saddle that was converged on DFT's forces, with a negative curvature along its mode. DFT relaxations from its two sides gave the structures before and after it. Those could stop at 0.05 eV/Å, so either may be a shelf and no true minimum.", "top_above_the_reactants_eV": {"covered": {"rev-vdW-DF2": 0.45, "r²SCAN+rVV10": 0.48, "optB88-vdW": 0.43, "RPBE": 0.36, "range": "0.12 eV, 28% of their mean size (0.05 eV without RPBE)"}, "clean": {"rev-vdW-DF2": 0.38, "r²SCAN+rVV10": 0.4, "optB88-vdW": 0.36, "RPBE": 0.39}}, "top_above_the_free_molecule_eV": {"covered": {"rev-vdW-DF2": -0.85, "r²SCAN+rVV10": -1.05, "optB88-vdW": -0.84, "RPBE": 0.17, "range": "1.22 eV, 168% of their mean size (0.21 eV without RPBE)", "signs": "differ, but only by RPBE's"}, "clean": {"rev-vdW-DF2": -1.31, "r²SCAN+rVV10": -1.54, "optB88-vdW": -1.36, "RPBE": -0.28}}, "top_above_the_products_eV": {"covered": {"rev-vdW-DF2": 1.43, "r²SCAN+rVV10": 1.57, "optB88-vdW": 1.41, "RPBE": 1.11, "range": "0.46 eV, 33% of their mean size (0.16 eV without RPBE)"}, "clean": {"rev-vdW-DF2": 1.51, "r²SCAN+rVV10": 1.61, "optB88-vdW": 1.46, "RPBE": 1.51}}, "reaction_energy_eV": {"covered": {"rev-vdW-DF2": -0.98, "r²SCAN+rVV10": -1.09, "optB88-vdW": -0.98, "RPBE": -0.75, "range": "0.34 eV, 36% of their mean size (0.11 eV without RPBE)", "signs": "agree"}, "clean": {"rev-vdW-DF2": -1.13, "r²SCAN+rVV10": -1.21, "optB88-vdW": -1.1, "RPBE": -1.12}}, "rise_of_the_top_from_the_clean_face_eV": {"rev-vdW-DF2": 0.46, "r²SCAN+rVV10": 0.49, "optB88-vdW": 0.52, "RPBE": 0.46, "range": "0.06 eV, 12% of their mean size (0.06 eV without RPBE)", "signs": "agree"}, "rates": {"about": "By transition-state theory, at kT/h over the highest in free energy of the top and the two sides, with no tunnelling, diffusion or count of equivalent paths. Where two fragments meet, a constant is per site, and is to be multiplied by both coverages. The adsorbate's atoms vibrate harmonically on a rigid slab, with imaginary modes and those under 50 cm⁻¹ raised to that, which understates the entropy of what is loosely bound. They leave out the layer's own vibrations and the entropy of its arrangements.", "°C": [200, 300, 400], "forward": {"rev-vdW-DF2_zero_point_change_to_the_top_eV": -0.03, "rev-vdW-DF2_prefactor_over_the_top_at_300_°C_per_s": "1.0e+13", "log10_rate_constant_per_s": {"rev-vdW-DF2": [8.6, 9.4, 10.0], "r²SCAN+rVV10": [8.2, 9.1, 9.7], "optB88-vdW": [8.8, 9.6, 10.1], "RPBE": [9.5, 10.2, 10.6], "range": [1.3, 1.1, 0.9], "range_without_RPBE": [0.6, 0.5, 0.4]}}, "backward": {"rev-vdW-DF2_zero_point_change_to_the_top_eV": 0.03, "rev-vdW-DF2_prefactor_over_the_top_at_300_°C_per_s": "1.3e+13", "log10_rate_constant_per_s": {"rev-vdW-DF2": [-2.5, 0.2, 2.1], "r²SCAN+rVV10": [-4.0, -1.0, 1.1], "optB88-vdW": [-2.3, 0.4, 2.3], "RPBE": [0.9, 3.0, 4.5], "range": [4.9, 4.0, 3.4], "range_without_RPBE": [1.7, 1.4, 1.2]}}, "from_the_gas": {"about": "Of an ideal gas that is trapped at every collision, and then either leaves or takes this step, on 15 sites a nm². It assumes a free way to where the path begins, which may be a ready hole in the layer, so the real chance may be orders of magnitude lower.", "collisions_per_site_and_s_at_10_Pa": [12000.0, 11000.0, 10000.0], "log10_chance_per_collision_if_the_way_in_is_free": {"rev-vdW-DF2": [0.0, 0.0, 0.0], "r²SCAN+rVV10": [0.0, 0.0, 0.0], "optB88-vdW": [0.0, 0.0, 0.0], "RPBE": [-6.9, -6.5, -6.2], "range": [6.9, 6.5, 6.2], "range_without_RPBE": [0.0, 0.0, 0.0]}}}, "in_rev-vdW-DF2": {"apart": {"HCOOH*": "O to 2 Mo; C to 3 Mo; O to 1 Mo", "CHOH*": "C to 3 Mo; O to 2 Mo", "O*": "O to 3 Mo"}, "along_the_path": {"before": {"eV_against_the_top_on_the_structures_mesh": -0.06, "parting_O1–C2_Å": 1.47, "bonded": "O to 3 Mo; C to 2 Mo"}, "top": {"eV_against_the_top_on_the_structures_mesh": 0.0, "parting_O1–C2_Å": 1.73, "bonded": "O to 3 Mo; C to 2 Mo"}, "after": {"eV_against_the_top_on_the_structures_mesh": -0.91, "parting_O1–C2_Å": 2.88, "bonded": "O to 3 Mo; C to 3 Mo; H to 1 Mo"}}, "at_the_top": {"bonds_to_the_slab_Å": {"O1–Mo(s)": [2.1, 2.1, 2.25], "C2–Mo(s)": [2.16, 2.69]}, "own_bonds_Å": {"O1–C2": 1.73, "C2–H3": 1.11, "C2–O4": 1.32, "O4–H5": 1.0}, "bader_charge_e": -0.84, "bader_charges_e": {"O1": -0.96, "C2": 0.55, "H3": 0.06, "O4": -1.09, "H5": 0.61}, "work_function_eV": {"the_layer_alone": 5.21, "with_it": 5.18}, "wavenumbers_cm-1": "233i 104 207 278 314 346 435 512 802 1041 1216 1231 1419 2877 3169", "to_the_nearest_spectators_Å": ["H5–O(l) 1.76", "O1–O(l) 2.83", "H3–O(l) 2.91"], "structure_Å": "O1 0.00 0.00 1.39; C2 -1.63 0.00 1.98; H3 -1.65 1.05 2.31; O4 -1.79 -0.80 3.03; H5 -1.88 -1.73 2.68; Mo(s) -1.54 -0.90 0.02; Mo(s) 1.24 -0.98 0.01; Mo(s) 0.31 1.54 -0.02; Mo(s) -2.42 1.53 -0.09; O(l) -1.81 -2.68 1.20; O(l) 0.94 -2.66 1.15; O(l) -3.86 2.52 1.10"}}, "doubts": ["The barrier to getting through the layer from the gas has no estimate here, and may be what limits this step.", "Some of these results are doubtful; see the notes after them."], "notes_on_the_results": {"doubts": ["In rev-vdW-DF2 1 of 5 starts of CHOH* on the clean face didn't stay as they were. The lowest of those became COH* + H*, 0.67 eV below the given state, which may be short-lived."]}, "run_times": ["a search for a fragment's layers with the learned potential PET-MAD (89 atoms): 1,288 s on 16 vCPUs (AMD EPYC).", "anneals by molecular dynamics, and relaxations with a learned potential, and not DFT (71 atoms): 128 s on one shared H100.", "relaxations with a learned potential, and not DFT (71 atoms): 1 s on one shared H100.", "rev-vdW-DF2 relaxation of a slab in our DFT code, 5 runs (71 atoms): 40 to 169 s each on 16 vCPUs (AMD EPYC, Intel Xeon).", "rev-vdW-DF2 single point on a slab in our DFT code, with a search for lower electronic states, 3 runs (71 to 76 atoms): 17 to 575 s each on 16 vCPUs (AMD EPYC, Intel Xeon).", "a search for a fragment's poses with the learned potential PET-MAD (69 atoms): 295 s on 16 vCPUs (AMD EPYC).", "a search for a step's saddles with the learned potential PET-MAD, 2 runs (69 to 76 atoms): 565 to 1,169 s each on 16 vCPUs (AMD EPYC, Intel Xeon).", "a search for a fragment's poses among spectators with the learned potential PET-MAD (76 atoms): 359 s on 16 vCPUs (Intel Xeon).", "rev-vdW-DF2 search for a saddle and its ends in our DFT code, with the learned potential PET-MAD choosing the steps (76 atoms): 1,992 s on 16 vCPUs (Intel Xeon).", "r²SCAN+rVV10 single point on a slab in our DFT code, with a search for lower electronic states, 2 runs (71 to 76 atoms): 104 to 168 s each on 16 vCPUs (AMD EPYC).", "optB88-vdW single point on a slab in our DFT code, with a search for lower electronic states, 2 runs (71 to 76 atoms): 49 to 56 s each on 16 vCPUs (AMD EPYC).", "RPBE single point on a slab in our DFT code, with a search for lower electronic states, 2 runs (71 to 76 atoms): 34 to 63 s each on 16 vCPUs (AMD EPYC).", "rev-vdW-DF2 force constants of an adsorbate by finite differences in our DFT code (76 atoms): 430 s on 16 vCPUs (AMD EPYC)."]}